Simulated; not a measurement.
{"formula": "YAl3", "space_group": "Pm-3m", "property": "Seebeck coefficient against doping and temperature", "of": {"carriers": "holes"}, "method": {"name": "Boltzmann equation at a constant relaxation time, on HSE06's bands with spin–orbit coupling, as our own script fitted them to its levels and r²SCAN's", "program": "The DFT code and BoltzTraP2 26.3.1", "known_error": "In our tests on five undoped semimetals at 300 K, it had the wrong sign in two, and missed the measured coefficients by 8 to 79 μV/K, while it gave another, Fe₂VAl, a false gap of about 1 eV. In later tests with the DFT code on ScAs and WSi₂, whose bands overlap by over 1 eV, it had the right signs, and missed their small coefficients by up to 7 μV/K. Our only test on a doped crystal whose bands overlap by over 0.1 eV in r²SCAN was Cu₃SbSe₄, which is really a semiconductor, and there it missed measured coefficients by up to 370 μV/K."}, "notes": ["Each mass is that of one parabolic band with as many holes and the same conductivity or Seebeck coefficient. Those are of the holes alone, and count the undoped crystal's own among them. The Seebeck mass is null where no such band was found.", "While one sign of carrier conducts, the coefficient depends on how the relaxation time changes with energy, and not on its length. The second set of values has scattering in proportion to the density of states, which in doped crystals missed measurements by more, nearly always falling short, and sometimes had the wrong sign. Among undoped semimetals it had the measured sign in CoSi, NbP, NbAs, TaAs and ScAs, but on r²SCAN's bands not in Fe₂VAl.", "Doping only moves the Fermi level in the static crystal's bands, which is crude at 10²¹ per cm³. Phonon drag and polarons are left out, and whether the crystal can be so doped or so heated isn't calculated."], "caution": "Some of these results are doubtful; see the notes after them.", "values": {"net_doping_per_cm3": [1e+18, 1e+19, 1e+20, 1e+21], "seebeck_coefficient_microvolt_per_K": {"300 K": [1, 1, 1, 0], "600 K": [1, 1, 1, 0], "900 K": [0, 0, 0, -1]}, "seebeck_coefficient_with_scattering_by_density_of_states_microvolt_per_K": {"300 K": [1, 1, 1, -2], "600 K": [2, 2, 2, -2], "900 K": [2, 2, 2, -2]}, "conductivity_over_relaxation_time_1e18_per_ohm_m_s": {"300 K": [770, 770, 770, 780], "600 K": [770, 770, 770, 770], "900 K": [770, 770, 770, 770]}, "undoped_seebeck_coefficient_microvolt_per_K": {"300 K": 1, "600 K": 1, "900 K": 0}, "undoped_seebeck_coefficient_with_scattering_by_density_of_states_microvolt_per_K": {"300 K": 1, "600 K": 2, "900 K": 2}, "undoped_conductivity_over_relaxation_time_1e18_per_ohm_m_s": {"300 K": 770, "600 K": 770, "900 K": 770}, "undoped_carriers_of_each_sign_per_cm3": {"300 K": 5.5e+21, "600 K": 5.5e+21, "900 K": 5.5e+21}, "fermi_level_below_the_valence_band_top_eV": {"300 K": [0.83, 0.83, 0.84, 0.91], "600 K": [0.83, 0.83, 0.84, 0.91], "900 K": [0.83, 0.83, 0.84, 0.91]}, "conductivity_mass_in_electron_masses": {"300 K": [0.38, 0.38, 0.39, 0.42], "600 K": [0.39, 0.39, 0.39, 0.43], "900 K": [0.39, 0.39, 0.4, 0.43]}, "seebeck_mass_in_electron_masses": {"300 K": [0.44, 0.44, null, null], "600 K": [0.44, 0.44, 0.43, 0.32], "900 K": [0.45, 0.45, 0.44, 0.34]}, "highest_power_factor_over_relaxation_time_1e10_W_per_m_K2_s": {"300 K": 0.079, "600 K": 0.039}, "doping_at_that_power_factor_per_cm3": {"300 K": 1e+17, "600 K": 1e+17}, "seebeck_coefficient_at_that_power_factor_microvolt_per_K": {"300 K": 1, "600 K": 1}, "overlap_of_these_bands_eV": 3.58}, "structure": {"cell": {"a": 4.244}, "sites": [["Y", "1a", 0, 0, 0], ["Al", "3c", 0, 0.5, 0.5]], "relaxed_in": "r²SCAN", "starting_structure": "a calculated one from the Materials Project"}, "ground_state": {"method": "r²SCAN", "program": "dft", "energy_above_hull_meV_per_atom": 29, "magnetic_order": "none"}, "notes_on_the_results": {"notes": ["The bands are r²SCAN's, corrected by a fit to HSE06's own levels at 98 k-points. Near the edges the fit misses a point that is left out of it by about 20 meV, on average.", "The bands have an overlap of 3.58 eV, against an overlap of 3.28 eV in r²SCAN with spin–orbit coupling. A narrow gap or an overlap can change much with the method, and these results with it.", "Within 0.3 eV of their top, the valence bands have maxima at a point near k = (0.37, 0.05, 0.05) (24 valleys) and at a point near k = (0.49, 0.11, 0) (12 valleys, 0.07 eV lower). Here k is in the reciprocal axes of the conventional cell. Valleys with a barrier of under 15 meV between them count as one.", "BoltzTraP2 interpolated the bands from 657 k-points that symmetry leaves distinct, and misses further points in and around the overlap by about 10 meV.", "If the real crystal has a gap, even HSE06 may leave it too narrow or closed, since the structure was relaxed without one, which can move the bonds that set it.", "The undoped crystal's own electrons and holes change the coefficient by 10 μV/K or more up to 10²¹ per cm³ at 300 K, up to 10²¹ at 600 K and up to 10²¹ at 900 K, and the second set's often at heavier doping and lower temperature too. Those values, of which some even have their sign reversed, hang on the overlap, and on giving electrons and holes the same relaxation time.", "The undoped values hang on the overlap, and the coefficient above all on the assumption that electrons and holes have the same relaxation time.", "The highest power factor is sought among the dopings of 10¹⁷ to 10²¹ per cm³ that give the coefficient the carriers' own sign, and leave the Fermi level within 0.5 eV of the overlap. At 300 and 600 K it is still rising at one of those limits. At 900 K there is no such doping. At 300 and 600 K its coefficient is under 100 μV/K in size, so the carriers' own conduction of heat would leave a poor thermoelectric.", "The remaining notes are on the crystal's structure and ground state.", "The crystal lies 29 meV per atom above another structure of this formula, one from the Materials Project in space group P6_3/mmc."]}, "run_times": {"this_property": ["r²SCAN+SOC single point with band energies, 5 runs (4 atoms, 686 k-points): from 6 s (bands at 4 k-points) to 10 s (bands at 48 k-points) on 4 vCPUs (AMD EPYC), summing to 45 s.", "r²SCAN+SOC single point with band energies, 3 runs (4 atoms, 686 k-points): from 6 s (bands at 158 k-points) to 8 s (bands at 264 k-points) on 16 vCPUs (AMD EPYC), summing to 22 s.", "Gaussian-process model of a hybrid's correction to the bands, 5 runs: 1 to 2 s each on 4 vCPUs (AMD EPYC), summing to 9 s.", "HSE06+SOC single point with band energies, 4 runs (4 atoms, 5×5×5 k-mesh, light settings): from 15 s (bands at 20 k-points) to 20 s (bands at 28 k-points) on 16 vCPUs (AMD EPYC), summing to 70 s.", "BoltzTraP2, band interpolation and Boltzmann transport (4 atoms, 8 bands, 657 irreducible k-points): 29 s on 4 vCPUs (AMD EPYC).", "BoltzTraP2, band interpolation and search for valleys (4 atoms, 8 bands, 657 irreducible k-points): 24 s on 4 vCPUs (AMD EPYC).", "Together these used 32 vCPU-minutes."]}}